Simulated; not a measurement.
{"material": "amorphous Zr₈₃Hf₁₇ oxide", "nominal_atomic_percent": {"Hf": 5.67, "O": 66.67, "Zr": 27.67}, "how_its_cells_were_made": "The learned potential PET-MAD-S 1.6 cooled 6 melts of about 101 atoms (starting temperature 3600 to 4400 K) at 80 to 290 K/ps, with its pressure corrected to DFT's, to 45% of their starting temperature, and then to 300 K in a few ps. VASP, in r²SCAN+rVV10 without spin, then relaxed each glass's atoms and volume at 0 K. Springs kept the hot anions from pairing. So fast a quench leaves more disorder than a real glass has, and the composition may really crystallise or unmix.", "cell": "Number 2 of 6. One cell's values scatter about the glass's.", "atoms_in_the_cell": {"Hf": 6, "O": 68, "Zr": 28}, "structure": {"method": "A learned potential's quench, last relaxed in r²SCAN+rVV10 by our DFT code.", "cubic_cell_side_angstrom": 10.867, "positions_angstrom": {"Hf": [[5.65, 5.08, 10.42], [6.67, 1.4, 5.83], [6.53, 3.41, 3.4], [3.77, 2.61, 0.57], [5.64, 2.11, 8.93], [4.34, 5.66, 7.52]], "O": [[9.23, 0.23, 1.33], [4.98, 1.29, 7.11], [10.21, 4.67, 3.01], [9.13, 8.48, 7.68], [3.19, 0.9, 1.59], [2.67, 1.74, 4.24], [3.87, 7.06, 3.43], [5.73, 3.06, 10.72], [8.28, 5.74, 7.89], [8.52, 8.28, 10.48], [5.01, 4.08, 8.59], [3.4, 6.83, 9.37], [0.59, 10.27, 2.89], [0.23, 9.01, 0.57], [1.4, 0.68, 10.73], [5.18, 2.48, 4.78], [8.28, 7.72, 5.31], [9.26, 2.81, 10.29], [2.4, 3.44, 2.05], [0.33, 10.37, 5.69], [6.09, 5.86, 6.31], [10.7, 7.95, 3.87], [0.72, 7.12, 9.25], [2.84, 9.57, 6.01], [7.31, 10.3, 5.96], [0.04, 4.71, 0.04], [3.89, 4.72, 0.46], [5.75, 8.35, 5.25], [1.79, 5.13, 3.94], [7.29, 2.54, 7.63], [0.28, 1.52, 8.68], [6.12, 8.94, 8.1], [5.92, 6.56, 8.94], [7.49, 5.33, 0.46], [9.35, 10.58, 9.55], [3.57, 9.59, 8.54], [3.91, 1.37, 9.72], [5.09, 4.84, 3.18], [2.07, 6.44, 1.14], [7.67, 3.09, 5.14], [6.12, 9.1, 0.16], [10.11, 5.3, 5.67], [2.16, 5.57, 7.76], [9.12, 6.85, 2.0], [9.25, 0.67, 6.84], [4.03, 7.55, 6.97], [5.17, 10.82, 4.94], [5.27, 6.87, 0.64], [5.14, 2.39, 2.19], [8.98, 10.15, 3.95], [6.34, 7.72, 2.88], [2.24, 1.32, 7.09], [3.37, 9.05, 0.4], [1.32, 7.45, 5.99], [2.97, 9.52, 3.06], [2.13, 3.42, 10.11], [7.49, 5.38, 3.9], [3.61, 4.57, 5.95], [10.46, 1.9, 4.39], [7.16, 1.07, 3.72], [10.7, 2.48, 1.78], [7.91, 9.2, 1.94], [0.99, 9.6, 8.45], [9.88, 3.09, 7.32], [7.08, 0.88, 9.67], [8.1, 3.02, 2.18], [5.45, 10.17, 2.49], [1.29, 3.29, 5.72]], "Zr": [[7.33, 7.37, 7.32], [7.32, 7.38, 1.03], [0.4, 2.54, 10.6], [9.28, 4.44, 1.2], [5.71, 6.43, 4.37], [3.42, 2.54, 5.9], [4.84, 8.31, 9.65], [9.29, 9.65, 5.99], [4.76, 9.57, 6.56], [4.35, 0.91, 3.27], [0.94, 3.24, 3.44], [6.86, 9.66, 3.92], [3.17, 5.38, 2.41], [1.52, 9.15, 4.58], [1.86, 5.58, 10.25], [0.24, 1.59, 6.41], [9.35, 6.32, 4.03], [1.35, 5.36, 5.93], [1.89, 10.18, 1.3], [9.13, 1.33, 2.95], [7.85, 10.3, 0.03], [10.29, 8.67, 9.47], [9.93, 9.03, 2.25], [2.21, 0.37, 8.87], [4.47, 8.48, 2.01], [8.5, 4.24, 6.64], [2.15, 7.95, 7.82], [8.94, 1.57, 8.71]]}}, "density": {"method": "The volume that VASP's r²SCAN+rVV10 gave after the learned potential's quench.", "known_error": "It was 4% from the measured density (root mean square) in 45 oxide glasses and dense films.", "g_per_cm3": 6.1}, "thermal_conductivity": {"method": "Calculated by the harmonic theory of Allen and Feldman, in r²SCAN+rVV10 without spin, by our plane-wave PAW DFT code. That relaxed the cell's atoms again at its volume, to 0.003 eV/Å, and found its force constants by perturbation theory, at 500 eV and Γ. They were interpolated to 4×4×4 wavevectors, with the long-ranged forces of the Born charges. A mode's diffusivity sums its couplings to the others by the heat flux, and we gave that sum's delta function a Gaussian's standard deviation of 1.1 meV, which is four spacings of the lower half of the modes. The modes have Bose–Einstein statistics, and the structure is frozen at every temperature. Anharmonicity, the long free paths of sound waves, any electrons' heat and a film's interfaces are left out.", "known_error": "It usually reads low, and it failed its check on films. For about 55 bulk oxide glasses at room temperature, it gave a median 0.8 of the measured value, and 0.65 to 1.1 for eight in ten. About a quarter of those were measured as diffusivities, which we multiplied by our own heat capacities. For 19 oxide and nitride films the median was 0.8 too, but that range was 0.5 to 1.6, and it predicted the changes between one laboratory's films no better than assuming none. In–Zn and In–Ga–Zn oxides read 0.45 to 0.75, and no oxide of Hf or Zr could be checked. Other temperatures are nearly unchecked, and the cold values can be much lower still, as Si₃N₄'s was at 100 K.", "at_300_k_w_per_m_k": 0.96, "along_x_y_and_z_at_300_k_w_per_m_k": [1.0, 0.946, 0.934], "by_temperature_w_per_m_k": {"100 K": 0.457, "150 K": 0.652, "200 K": 0.793, "250 K": 0.891, "300 K": 0.96, "400 K": 1.04, "500 K": 1.09, "600 K": 1.12}}, "dielectric_response": {"method": "Perturbation theory in r²SCAN+rVV10 by our DFT code, on a shifted 2×2×2 mesh, with the ions' part from the harmonic modes at Γ. One soft mode can dominate that part in a cell.", "known_error": "These weren't themselves checked against measurements. In 356 oxide cells both constants were a median 2% above those of a method in VASP, whose static constant erred by about 25% against measured oxides. That one was 1.6 to 1.8 times too high for five of nine films with much La or Zr, and only 0.4 to 0.6 of the four highest measured constants, those of Nb₂O₅, SrTa₂O₆, LaLuO₃ and a bismuth borate.", "electronic_dielectric_constant": 4.59, "static_dielectric_constant": 21.7, "mean_born_charges_e": {"Hf": 5.0, "O": -2.55, "Zr": 5.11}}, "notes_on_the_results": {"remarks": ["3 of the 6 melts showed Bragg peaks at first, and ended amorphous only when cooled again, faster."]}, "run_times": ["r²SCAN+rVV10 relaxation, perturbation theory with a field and Allen–Feldman sums in our DFT code (102 atoms): 708 s on 16 vCPUs (AMD EPYC)."]}